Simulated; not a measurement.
{"formula": "Sb4O5Br2", "space_group": "P2_1/c", "property": "infrared spectrum", "method": {"name": "r²SCAN, from the harmonic vibrations at Γ and the Born charges", "program": "dft", "known_error": "In our tests of r²SCAN on 200 measured infrared and Raman lines of 41 crystals, half of the frequencies were within 1.6% and nine in ten within 7%, soft ones worst, but no intensity was compared with a measurement."}, "notes": ["By symmetry, the optical modes are 15Ag + 15Bg, seen in Raman spectra alone; and 17Au + 16Bu, seen in infrared spectra alone.", "Only a few kinds of bond are examined in naming a mode's motion, so it may also stretch others.", "The lines are at their harmonic, transverse frequencies. Stability away from Γ wasn't calculated. Intensities are areas, averaged over directions and for a mole of the formula as it's written. A relative one has the largest as 100, and is null where symmetry forbids the line. Brackets give the direction of the field that is absorbed. Only the main shares of the kinetic energy are given.", "The values leave out spin–orbit coupling.", "The remaining notes are on the crystal's structure and ground state.", "The gap in r²SCAN is typically 20 to 30% too narrow, by our tests.", "With spin–orbit coupling a gap in r²SCAN is usually too narrow, so it needn't be nearer the real one than the gap without."], "values": {"infrared_active_lines": 33, "strongest_line_cm-1": 455, "its_intensity_km_per_mol": 2329, "total_intensity_km_per_mol": 10390, "highest_polar_longitudinal_frequency_cm-1": 857, "lines": [{"frequency_cm-1": 23, "symmetry": "Au (∥ b)", "relative_intensity": 0, "raman_active": false, "kinetic_energy": "Br 44%, O 42%"}, {"frequency_cm-1": 28, "symmetry": "Bg", "relative_intensity": null, "raman_active": true, "kinetic_energy": "Sb 82%"}, {"frequency_cm-1": 31, "symmetry": "Bu (⊥ b)", "relative_intensity": 3, "raman_active": false, "kinetic_energy": "Sb 45%, O 45%"}, {"frequency_cm-1": 38, "symmetry": "Bu (⊥ b)", "relative_intensity": 2, "raman_active": false, "kinetic_energy": "Br 56%, Sb 23%, O 21%"}, {"frequency_cm-1": 42, "symmetry": "Au (∥ b)", "relative_intensity": 0, "raman_active": false, "kinetic_energy": "Sb 56%, Br 28%, O 16%"}, {"frequency_cm-1": 49, "symmetry": "Ag", "relative_intensity": null, "raman_active": true, "kinetic_energy": "Sb 52%, Br 46%"}, {"frequency_cm-1": 59, "symmetry": "Au (∥ b)", "relative_intensity": 0, "raman_active": false, "kinetic_energy": "Br 72%, Sb 23%"}, {"frequency_cm-1": 61, "symmetry": "Bu (⊥ b)", "relative_intensity": 10, "raman_active": false, "kinetic_energy": "Br 67%, Sb 31%"}, {"frequency_cm-1": 62, "symmetry": "Bg", "relative_intensity": null, "raman_active": true, "kinetic_energy": "Br 96%"}, {"frequency_cm-1": 63, "symmetry": "Bg", "relative_intensity": null, "raman_active": true, "kinetic_energy": "Br 67%, Sb 32%"}, {"frequency_cm-1": 63, "symmetry": "Ag", "relative_intensity": null, "raman_active": true, "kinetic_energy": "Br 60%, Sb 39%"}, {"frequency_cm-1": 70, "symmetry": "Ag", "relative_intensity": null, "raman_active": true, "kinetic_energy": "Br 69%, Sb 26%"}, {"frequency_cm-1": 77, "symmetry": "Au (∥ b)", "relative_intensity": 0, "raman_active": false, "kinetic_energy": "O 45%, Sb 30%, Br 25%"}, {"frequency_cm-1": 80, "symmetry": "Ag", "relative_intensity": null, "raman_active": true, "kinetic_energy": "Br 54%, Sb 42%"}, {"frequency_cm-1": 84, "symmetry": "Au (∥ b)", "relative_intensity": 5, "raman_active": false, "kinetic_energy": "Br 60%, Sb 31%"}, {"frequency_cm-1": 86, "symmetry": "Bu (⊥ b)", "relative_intensity": 2, "raman_active": false, "kinetic_energy": "O 36%, Br 33%, Sb 31%"}, {"frequency_cm-1": 90, "symmetry": "Bg", "relative_intensity": null, "raman_active": true, "kinetic_energy": "Br 79%, Sb 19%"}, {"frequency_cm-1": 91, "symmetry": "Bu (⊥ b)", "relative_intensity": 8, "raman_active": false, "kinetic_energy": "Br 72%, Sb 27%"}, {"frequency_cm-1": 94, "symmetry": "Au (∥ b)", "relative_intensity": 0, "raman_active": false, "kinetic_energy": "Sb 76%, O 16%"}, {"frequency_cm-1": 95, "symmetry": "Bu (⊥ b)", "relative_intensity": 1, "raman_active": false, "kinetic_energy": "Sb 78%"}, {"frequency_cm-1": 105, "symmetry": "Ag", "relative_intensity": null, "raman_active": true, "kinetic_energy": "Br 65%, Sb 30%"}, {"frequency_cm-1": 105, "symmetry": "Bg", "relative_intensity": null, "raman_active": true, "kinetic_energy": "Sb 70%, Br 25%"}, {"frequency_cm-1": 105, "symmetry": "Au (∥ b)", "relative_intensity": 4, "raman_active": false, "kinetic_energy": "Sb 57%, Br 28%, O 16%"}, {"frequency_cm-1": 124, "symmetry": "Bg", "relative_intensity": null, "raman_active": true, "kinetic_energy": "Sb 74%, Br 17%"}, {"frequency_cm-1": 124, "symmetry": "Ag", "relative_intensity": null, "raman_active": true, "kinetic_energy": "Sb 89%"}, {"frequency_cm-1": 128, "symmetry": "Au (∥ b)", "relative_intensity": 3, "raman_active": false, "kinetic_energy": "O 60%, Sb 28%"}, {"frequency_cm-1": 163, "symmetry": "Bu (⊥ b)", "relative_intensity": 7, "raman_active": false, "kinetic_energy": "Sb 59%, O 41%"}, {"frequency_cm-1": 168, "symmetry": "Au (∥ b)", "relative_intensity": 0, "raman_active": false, "kinetic_energy": "Sb 92%"}, {"frequency_cm-1": 168, "symmetry": "Bu (⊥ b)", "relative_intensity": 27, "raman_active": false, "kinetic_energy": "O 54%, Sb 45%"}, {"frequency_cm-1": 172, "symmetry": "Ag", "relative_intensity": null, "raman_active": true, "kinetic_energy": "O 57%, Sb 41%"}, {"frequency_cm-1": 173, "symmetry": "Bg", "relative_intensity": null, "raman_active": true, "kinetic_energy": "Sb 76%, O 21%"}, {"frequency_cm-1": 190, "symmetry": "Ag", "relative_intensity": null, "raman_active": true, "kinetic_energy": "O 50%, Sb 48%"}, {"frequency_cm-1": 190, "symmetry": "Bu (⊥ b)", "relative_intensity": 6, "raman_active": false, "kinetic_energy": "Sb 58%, O 41%"}, {"frequency_cm-1": 203, "symmetry": "Bg", "relative_intensity": null, "raman_active": true, "kinetic_energy": "Sb 83%, O 16%"}, {"frequency_cm-1": 209, "symmetry": "Ag", "relative_intensity": null, "raman_active": true, "kinetic_energy": "Sb 85%"}, {"frequency_cm-1": 226, "symmetry": "Au (∥ b)", "relative_intensity": 0, "raman_active": false, "kinetic_energy": "Sb 76%, O 24%"}, {"frequency_cm-1": 246, "symmetry": "Bg", "relative_intensity": null, "raman_active": true, "kinetic_energy": "Sb 70%, O 30%"}, {"frequency_cm-1": 252, "symmetry": "Au (∥ b)", "relative_intensity": 5, "raman_active": false, "kinetic_energy": "O 87%"}, {"frequency_cm-1": 252, "symmetry": "Ag", "relative_intensity": null, "raman_active": true, "kinetic_energy": "O 61%, Sb 38%"}, {"frequency_cm-1": 258, "symmetry": "Bg", "relative_intensity": null, "raman_active": true, "kinetic_energy": "O 55%, Sb 45%"}, {"frequency_cm-1": 262, "symmetry": "Ag", "relative_intensity": null, "raman_active": true, "kinetic_energy": "Sb 95%"}, {"frequency_cm-1": 271, "symmetry": "Bu (⊥ b)", "relative_intensity": 9, "raman_active": false, "kinetic_energy": "O 72%, Sb 28%"}, {"frequency_cm-1": 289, "symmetry": "Bg", "relative_intensity": null, "raman_active": true, "kinetic_energy": "O 79%, Sb 20%"}, {"frequency_cm-1": 292, "symmetry": "Bu (⊥ b)", "relative_intensity": 5, "raman_active": false, "kinetic_energy": "O 96%"}, {"frequency_cm-1": 312, "symmetry": "Au (∥ b)", "relative_intensity": 0, "raman_active": false, "kinetic_energy": "O 89%"}, {"frequency_cm-1": 339, "symmetry": "Au (∥ b)", "relative_intensity": 0, "raman_active": false, "kinetic_energy": "O 96%"}, {"frequency_cm-1": 350, "symmetry": "Ag", "relative_intensity": null, "raman_active": true, "kinetic_energy": "O 96%"}, {"frequency_cm-1": 363, "symmetry": "Bu (⊥ b)", "relative_intensity": 15, "raman_active": false, "kinetic_energy": "O 85%"}, {"frequency_cm-1": 366, "symmetry": "Bg", "relative_intensity": null, "raman_active": true, "kinetic_energy": "O 86%"}, {"frequency_cm-1": 455, "symmetry": "Au (∥ b)", "relative_intensity": 100, "raman_active": false, "kinetic_energy": "O 92%", "motion": "stretches Sb–O"}, {"frequency_cm-1": 458, "symmetry": "Ag", "relative_intensity": null, "raman_active": true, "kinetic_energy": "O 96%", "motion": "stretches Sb–O"}, {"frequency_cm-1": 476, "symmetry": "Bu (⊥ b)", "relative_intensity": 49, "raman_active": false, "kinetic_energy": "O 94%", "motion": "stretches Sb–O"}, {"frequency_cm-1": 476, "symmetry": "Bg", "relative_intensity": null, "raman_active": true, "kinetic_energy": "O 97%", "motion": "stretches Sb–O"}, {"frequency_cm-1": 493, "symmetry": "Bu (⊥ b)", "relative_intensity": 75, "raman_active": false, "kinetic_energy": "O 93%", "motion": "stretches Sb–O"}, {"frequency_cm-1": 571, "symmetry": "Au (∥ b)", "relative_intensity": 11, "raman_active": false, "kinetic_energy": "O 93%", "motion": "stretches Sb–O"}, {"frequency_cm-1": 577, "symmetry": "Ag", "relative_intensity": null, "raman_active": true, "kinetic_energy": "O 96%", "motion": "stretches Sb–O"}, {"frequency_cm-1": 585, "symmetry": "Au (∥ b)", "relative_intensity": 2, "raman_active": false, "kinetic_energy": "O 96%", "motion": "stretches Sb–O"}, {"frequency_cm-1": 651, "symmetry": "Bg", "relative_intensity": null, "raman_active": true, "kinetic_energy": "O 94%", "motion": "stretches Sb–O"}, {"frequency_cm-1": 659, "symmetry": "Ag", "relative_intensity": null, "raman_active": true, "kinetic_energy": "O 97%", "motion": "stretches Sb–O"}, {"frequency_cm-1": 674, "symmetry": "Bu (⊥ b)", "relative_intensity": 38, "raman_active": false, "kinetic_energy": "O 95%", "motion": "stretches Sb–O"}, {"frequency_cm-1": 691, "symmetry": "Bg", "relative_intensity": null, "raman_active": true, "kinetic_energy": "O 96%", "motion": "stretches Sb–O"}, {"frequency_cm-1": 823, "symmetry": "Bu (⊥ b)", "relative_intensity": 24, "raman_active": false, "kinetic_energy": "O 95%", "motion": "stretches Sb–O"}, {"frequency_cm-1": 830, "symmetry": "Au (∥ b)", "relative_intensity": 36, "raman_active": false, "kinetic_energy": "O 95%", "motion": "stretches Sb–O"}]}, "structure": {"cell": {"a": 6.728, "b": 5.199, "c": 13.48, "beta": 98.48}, "sites": [["Sb", "4e", 0.171, 0.2236, 0.5551], ["Sb", "4e", 0.1942, 0.6103, 0.7993], ["O", "2a", 0, 0, 0], ["O", "4e", 0.0677, 0.0064, 0.4187], ["O", "4e", 0.067, 0.1643, 0.2093], ["Br", "4e", 0.484, 0.2089, 0.8824]], "relaxed_in": "r²SCAN", "starting_structure": "a measured one from the Crystallography Open Database"}, "ground_state": {"method": "r²SCAN", "program": "dft", "energy_above_hull_meV_per_atom": 0, "magnetic_order": "none"}, "notes_on_the_results": {"notes": ["The Born charges, as means over directions and each element's atoms, are 4.14 for Sb, −2.58 for O and −1.82 for Br. A line's dipole needn't follow from the mean Born charges, since their principal values run from 3.21 to 5.11 for Sb, from −5.09 to −0.74 for O and from −2.70 to −1.21 for Br."]}, "run_times": {"this_property": ["r²SCAN DFPT Γ-point phonons, permittivity and Born charges with their ground state (22 atoms, 24 k-points, further k-points of its own for the field's response): 59 s on 16 vCPUs (Intel Xeon).", "r²SCAN DFPT Γ-point phonons with their ground state (22 atoms, 105 k-points): 2.8 min on 16 vCPUs (Intel Xeon).", "Together these used 61 vCPU-minutes."]}}